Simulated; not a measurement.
{"material": "amorphous Si₀.₆Ta₀.₄O₁.₆N₀.₄ on monolayer WS₂", "family": "amorphous insulators on monolayer channels", "design": {"channel": "WS2", "host": "Si", "guest": "Ta", "share": 0.4, "nitrogen": 0.2}, "what": "one periodic stack of amorphous Si₀.₆Ta₀.₄O₁.₆N₀.₄ and monolayer WS₂, with two interfaces", "formula": "Ta16W12H8N16O68S24Si24", "method": "A stack is periodic, with one perfect trigonal prismatic sheet of 12 formula units between the two faces of a film of the insulator. The film was melted and quenched alone by the learned potential PET-MAD, with every mass set to 25 u, and four hydrogens on each face, which extra anions balance (two H₂O in an oxide). Restraints kept it within 21 Å, the anions apart, and each hydrogen on an anion near its face. That potential, with D3's dispersion, laid the sheet on the film and set the stack's height. Then r²SCAN+rVV10 relaxed its atoms for up to about eight steps at Γ, and r²SCAN at one other k-point lined up the sheet and the film's middle by the potentials at their atoms. The insulator's edges are medians over 6 cells of the glass alone, which PET-MAD quenched and r²SCAN relaxed. They are from PBE0 with 1/ε∞ of exact exchange, in one snapshot of PET-MAD's zero-point and 300 K vibrations. The sheet is cut from the 2H crystal, as r²SCAN+rVV10 relaxes that. Its edges are the free sheet's in HSE06, each moved as spin–orbit coupling moves r²SCAN's. The code is our DFT code, but for the crystal, the spin–orbit shifts and the glass's ε∞, which are VASP's.", "check_against_measurements": {"summary": "This method failed its check, against 20 barriers for holes by photoemission on MoS₂ and WS₂ of one or more layers. A change of insulator was 1.31 eV off (root mean square), where 0.5 was allowed and predicting no change gives 1.28. The values were 1.0 eV off, and the worst, one each of TiO₂ and ZnO, 2.5 eV. Three changes of channel on silica were 0.95 eV off, against 0.57. Six conduction edges by internal photoemission were from 0.4 eV too low to 1.4 eV too high. These figures are from before hydrogen was tethered to the anions in the melt. The channel's gap, which the barrier for electrons subtracts, is unchecked, as are the density, the permittivity and the bonds.", "properties": {}}, "caveats": ["The barriers rest on the dipoles of the film's faces, which the potential and the assumed amount of hydrogen set, and the standard errors leave that out. The potential feels no long-range field, and nothing keeps a film unpolarised. So a stack's barriers are for the film's middle, between faces whose own can differ by 2 eV. An insulator that is grown on a sheet may meet it quite differently, and its screening of the sheet's gap isn't included.", "A stack has a gap if r²SCAN gives it over 0.3 eV at its one k-point. The others are averaged in, and the mean is unsound if they are the majority.", "By our own rule, a cell is partly crystallised if its cations' strongest Bragg peak is over half a perfect crystal's. Glassy ones have 0.15 to 0.4 of it, and some lie between.", "The hybrid's gaps of these glasses can miss those of real films by about 2 eV either way. Silica's is 9.9 eV against a measured 8.9 (Afanas'ev and Stesmans, 2000).", "The quick quench leaves defects in some films, such as molecules of water, or silicon with under four anions."], "against_photoemission": "This very pair wasn't compared. In the check's SiO₂ on monolayer WS₂, the barrier for holes is 0.97 eV above one group's measured value. In the check's SiO₂ on multilayer WS₂, the insulator's conduction edge over the channel's valence edge is 0.59 eV above one group's measured value, and the barrier for holes is 0.85 eV above one group's measured value. Nitrogen moves the valence edge, and this design may miss by another amount.", "this_stack": {"electron_barrier_ev": 1.869, "hole_barrier_ev": 1.513, "r2scan_gap_at_one_k_point_ev": 2.25}, "mean_of_all_stacks": {"electron_barrier_ev": 1.044, "hole_barrier_ev": 2.334, "percent_with_a_gap": 81.25}, "partly_crystallised": false, "strongest_bragg_peak_of_the_cations": 0.216, "closest_pair_across_without_hydrogen": {"atoms": "S–O", "angstrom": 3.02}, "hydrogens_on_no_anion": 0, "oxygens_with_two_or_more_hydrogens": 0, "silicons_with_under_four_anions": 0, "quench_ps": 13.8, "structure_from_learned_potential": {"lattice_angstrom": [[10.97, 0.0, 0.0], [-5.485, 9.5, 0.0], [0.0, 0.0, 27.045]], "sites_fractional": [["W", 0.1566, 0.6574, 0.0515], ["S", 0.8234, 0.3237, 0.9939], ["S", 0.8227, 0.3229, 0.1085], ["W", 0.3233, 0.9901, 0.0515], ["S", 0.9885, 0.6557, 0.9943], ["S", 0.9908, 0.6577, 0.1095], ["W", 0.1566, 0.1572, 0.0513], ["S", 0.8231, 0.822, 0.994], ["S", 0.8237, 0.8239, 0.1094], ["W", 0.3243, 0.4906, 0.0515], ["S", 0.9906, 0.1569, 0.9934], ["S", 0.9902, 0.157, 0.109], ["W", 0.49, 0.8233, 0.0512], ["S", 0.1568, 0.4904, 0.9941], ["S", 0.1575, 0.4907, 0.1087], ["W", 0.4905, 0.3238, 0.0524], ["S", 0.1562, 0.9902, 0.9938], ["S", 0.1566, 0.9911, 0.109], ["W", 0.6568, 0.6568, 0.0518], ["S", 0.3253, 0.3234, 0.9944], ["S", 0.3227, 0.3239, 0.1095], ["W", 0.8238, 0.9901, 0.0513], ["S", 0.491, 0.6563, 0.9936], ["S", 0.49, 0.6573, 0.1093], ["W", 0.6563, 0.156, 0.0516], ["S", 0.3229, 0.8235, 0.9935], ["S", 0.3237, 0.8237, 0.1091], ["W", 0.8231, 0.4904, 0.0519], ["S", 0.4909, 0.1588, 0.9946], ["S", 0.4899, 0.1564, 0.1097], ["W", 0.9898, 0.8232, 0.0516], ["S", 0.6561, 0.4899, 0.9943], ["S", 0.6568, 0.4908, 0.1098], ["W", 0.9902, 0.3229, 0.0514], ["S", 0.657, 0.9901, 0.9935], ["S", 0.6569, 0.9897, 0.109], ["O", 0.624, 0.0195, 0.7586], ["O", 0.0025, 0.3597, 0.5573], ["O", 0.2125, 0.2658, 0.8099], ["O", 0.9015, 0.9325, 0.4718], ["O", 0.0458, 0.7726, 0.3988], ["O", 0.1961, 0.3528, 0.3508], ["Ta", 0.996, 0.1046, 0.3439], ["Ta", 0.058, 0.6588, 0.6964], ["Si", 0.5847, 0.4804, 0.2815], ["Si", 0.2255, 0.132, 0.7929], ["Ta", 0.6972, 0.2058, 0.432], ["O", 0.8176, 0.7058, 0.5281], ["O", 0.2801, 0.5916, 0.5631], ["Si", 0.2188, 0.8804, 0.5466], ["O", 0.7, 0.6594, 0.6178], ["O", 0.4406, 0.4955, 0.8438], ["Ta", 0.2532, 0.4884, 0.4018], ["O", 0.0798, 0.6035, 0.2366], ["N", 0.839, 0.7648, 0.7924], ["O", 0.1531, 0.6202, 0.641], ["O", 0.8768, 0.3647, 0.651], ["Ta", 0.7787, 0.36, 0.3365], ["O", 0.8396, 0.5278, 0.3649], ["Si", 0.5512, 0.7433, 0.4337], ["Si", 0.2708, 0.4074, 0.8438], ["Ta", 0.8716, 0.788, 0.8601], ["O", 0.7964, 0.4214, 0.5685], ["Ta", 0.8692, 0.7169, 0.3603], ["Si", 0.7623, 0.6137, 0.7612], ["N", 0.6604, 0.6193, 0.3226], ["O", 0.243, 0.8136, 0.2938], ["O", 0.1143, 0.5788, 0.7473], ["N", 0.6452, 0.8165, 0.3805], ["Ta", 0.0158, 0.0464, 0.6915], ["O", 0.427, 0.7413, 0.6431], ["O", 0.9882, 0.3397, 0.202], ["Si", 0.6134, 0.5329, 0.6574], ["O", 0.6325, 0.7448, 0.4826], ["O", 0.7052, 0.044, 0.4181], ["Si", 0.0448, 0.4435, 0.2489], ["N", 0.0205, 0.1681, 0.6375], ["O", 0.1599, 0.0271, 0.4406], ["O", 0.0286, 0.1563, 0.4136], ["O", 0.2578, 0.7689, 0.8149], ["O", 0.6523, 0.5962, 0.7144], ["O", 0.3219, 0.8442, 0.5787], ["O", 0.6524, 0.4854, 0.7987], ["N", 0.8224, 0.0776, 0.3255], ["Si", 0.0473, 0.0745, 0.4606], ["O", 0.6623, 0.8325, 0.7092], ["N", 0.8768, 0.9631, 0.8836], ["O", 0.1916, 0.4479, 0.2636], ["O", 0.3215, 0.915, 0.4004], ["O", 0.7645, 0.1638, 0.5685], ["N", 0.4525, 0.5798, 0.4024], ["Si", 0.2928, 0.7009, 0.6081], ["O", 0.9104, 0.6174, 0.637], ["O", 0.5292, 0.3393, 0.8815], ["Si", 0.1695, 0.8866, 0.4314], ["O", 0.398, 0.1795, 0.801], ["N", 0.2688, 0.3264, 0.5771], ["O", 0.6108, 0.1854, 0.8305], ["Si", 0.7916, 0.7663, 0.4781], ["O", 0.4097, 0.4072, 0.2884], ["O", 0.6476, 0.4077, 0.6464], ["O", 0.4312, 0.6902, 0.3162], ["Si", 0.2458, 0.6306, 0.785], ["N", 0.1377, 0.9827, 0.8254], ["O", 0.2016, 0.3453, 0.8978], ["Ta", 0.1902, 0.4067, 0.5391], ["O", 0.9688, 0.7192, 0.2988], ["O", 0.2219, 0.6325, 0.3802], ["Ta", 0.5695, 0.1599, 0.7594], ["N", 0.7085, 0.6343, 0.8854], ["Ta", 0.1566, 0.1255, 0.5813], ["O", 0.8843, 0.5983, 0.7329], ["Si", 0.0909, 0.7434, 0.2613], ["O", 0.9254, 0.3878, 0.2919], ["O", 0.7889, 0.6913, 0.426], ["O", 0.5346, 0.9612, 0.3402], ["O", 0.2545, 0.0444, 0.5496], ["O", 0.8095, 0.3212, 0.485], ["O", 0.8596, 0.3045, 0.3896], ["O", 0.4522, 0.4991, 0.6604], ["O", 0.0641, 0.7815, 0.5685], ["N", 0.3814, 0.652, 0.7499], ["O", 0.4445, 0.8, 0.4482], ["N", 0.1304, 0.174, 0.286], ["Si", 0.4807, 0.1897, 0.8558], ["O", 0.1156, 0.8588, 0.2196], ["Si", 0.2605, 0.0223, 0.6953], ["Si", 0.3989, 0.9177, 0.4568], ["O", 0.2092, 0.0703, 0.6432], ["O", 0.5217, 0.073, 0.4695], ["Ta", 0.894, 0.7716, 0.5939], ["O", 0.7211, 0.0656, 0.6685], ["N", 0.3717, 0.0369, 0.8876], ["O", 0.8884, 0.0625, 0.7348], ["O", 0.9307, 0.872, 0.663], ["O", 0.4263, 0.0969, 0.7072], ["O", 0.6223, 0.543, 0.2258], ["N", 0.174, 0.8471, 0.6998], ["O", 0.9464, 0.9175, 0.3495], ["O", 0.0323, 0.7588, 0.8873], ["Ta", 0.2006, 0.8755, 0.8553], ["Si", 0.8041, 0.4513, 0.6276], ["Si", 0.8414, 0.3197, 0.5418], ["O", 0.6095, 0.248, 0.3814], ["O", 0.7096, 0.3029, 0.7329], ["Ta", 0.3522, 0.8008, 0.3418], ["Ta", 0.8629, 0.1948, 0.6293], ["O", 0.6438, 0.3727, 0.2918], ["O", 0.0995, 0.1746, 0.5092], ["Si", 0.5506, 0.6668, 0.3469], ["Si", 0.686, 0.9803, 0.3619], ["Si", 0.2426, 0.3492, 0.2911], ["O", 0.2127, 0.4423, 0.4675], ["Ta", 0.4865, 0.6702, 0.6965], ["O", 0.9654, 0.9597, 0.5739], ["O", 0.2109, 0.5085, 0.8262], ["Si", 0.589, 0.4959, 0.8532], ["N", 0.2386, 0.8545, 0.4845], ["Si", 0.7212, 0.9925, 0.722], ["N", 0.1825, 0.0959, 0.7322], ["H", 0.6142, 0.4847, 0.198], ["H", 0.1005, 0.8287, 0.1856], ["H", 0.9072, 0.3281, 0.1839], ["H", 0.1197, 0.1167, 0.2552], ["H", 0.9467, 0.06, 0.8707], ["H", 0.7986, 0.9671, 0.9018], ["H", 0.188, 0.409, 0.9185], ["H", 0.4239, 0.0143, 0.9137]]}, "structure_after_r2scan": {"lattice_angstrom": [[10.97, 0.0, 0.0], [-5.485, 9.5, 0.0], [0.0, 0.0, 27.045]], "sites_fractional": [["W", 0.1791, 0.6487, 0.0504], ["S", 0.8462, 0.3146, 0.9922], ["S", 0.8446, 0.3143, 0.1074], ["W", 0.3464, 0.9816, 0.0503], ["S", 0.0124, 0.6481, 0.9921], ["S", 0.0124, 0.6478, 0.1085], ["W", 0.1796, 0.1487, 0.0506], ["S", 0.8463, 0.8147, 0.9922], ["S", 0.846, 0.8147, 0.1085], ["W", 0.3468, 0.4815, 0.0504], ["S", 0.0135, 0.1483, 0.9922], ["S", 0.0127, 0.148, 0.1087], ["W", 0.5126, 0.8142, 0.0501], ["S", 0.1792, 0.4819, 0.993], ["S", 0.1801, 0.482, 0.1083], ["W", 0.5129, 0.3153, 0.0507], ["S", 0.1784, 0.9812, 0.9926], ["S", 0.1797, 0.9812, 0.1081], ["W", 0.6795, 0.6487, 0.0502], ["S", 0.3467, 0.3144, 0.9925], ["S", 0.3464, 0.3153, 0.1088], ["W", 0.8467, 0.9814, 0.0503], ["S", 0.5128, 0.6477, 0.9919], ["S", 0.5129, 0.6483, 0.1084], ["W", 0.6793, 0.1471, 0.0503], ["S", 0.3457, 0.8148, 0.992], ["S", 0.3462, 0.8148, 0.1083], ["W", 0.8461, 0.482, 0.0501], ["S", 0.5147, 0.1499, 0.9931], ["S", 0.5128, 0.1478, 0.1085], ["W", 0.012, 0.8141, 0.0504], ["S", 0.6794, 0.482, 0.9922], ["S", 0.6798, 0.4822, 0.1083], ["W", 0.0129, 0.3143, 0.0505], ["S", 0.6797, 0.9809, 0.9921], ["S", 0.6794, 0.9805, 0.1083], ["O", 0.5945, 0.9994, 0.768], ["O", 0.0004, 0.3753, 0.5577], ["O", 0.2106, 0.2858, 0.8024], ["O", 0.9021, 0.9392, 0.4736], ["O", 0.0375, 0.7823, 0.3971], ["O", 0.1922, 0.348, 0.352], ["Ta", 0.9836, 0.1069, 0.3417], ["Ta", 0.0565, 0.6495, 0.6924], ["Si", 0.5776, 0.4787, 0.2827], ["Si", 0.2194, 0.1458, 0.7913], ["Ta", 0.6897, 0.2018, 0.4354], ["O", 0.8069, 0.7043, 0.527], ["O", 0.2833, 0.5846, 0.5606], ["Si", 0.2047, 0.8786, 0.5464], ["O", 0.6839, 0.6369, 0.6142], ["O", 0.4505, 0.5124, 0.8302], ["Ta", 0.2482, 0.4889, 0.4022], ["O", 0.0726, 0.6053, 0.237], ["N", 0.8666, 0.8055, 0.773], ["O", 0.1575, 0.6195, 0.638], ["O", 0.8855, 0.3663, 0.6584], ["Ta", 0.7725, 0.3614, 0.3403], ["O", 0.827, 0.5298, 0.3674], ["Si", 0.5456, 0.7497, 0.4323], ["Si", 0.2818, 0.4288, 0.8367], ["Ta", 0.8848, 0.8225, 0.8469], ["O", 0.7627, 0.3779, 0.5773], ["Ta", 0.8589, 0.7198, 0.3603], ["Si", 0.7732, 0.6304, 0.7534], ["N", 0.6521, 0.6212, 0.3219], ["O", 0.2325, 0.8147, 0.2939], ["O", 0.1127, 0.5803, 0.7468], ["N", 0.6389, 0.8213, 0.3784], ["Ta", 0.9567, 0.9715, 0.7148], ["O", 0.4327, 0.7451, 0.6375], ["O", 0.9863, 0.3394, 0.2058], ["Si", 0.6013, 0.5224, 0.6575], ["O", 0.6298, 0.7604, 0.4814], ["O", 0.6989, 0.0441, 0.418], ["Si", 0.0401, 0.4477, 0.2516], ["N", 0.9919, 0.118, 0.655], ["O", 0.1554, 0.0387, 0.4381], ["O", 0.0122, 0.1548, 0.4106], ["O", 0.2574, 0.7901, 0.8115], ["O", 0.6532, 0.6078, 0.7111], ["O", 0.3128, 0.8392, 0.5745], ["O", 0.6751, 0.5101, 0.7945], ["N", 0.8116, 0.0881, 0.3249], ["Si", 0.0419, 0.0846, 0.4593], ["O", 0.6666, 0.8426, 0.7075], ["N", 0.8761, 0.9855, 0.8726], ["O", 0.1887, 0.457, 0.2674], ["O", 0.3103, 0.918, 0.3997], ["O", 0.7885, 0.1491, 0.5799], ["N", 0.4479, 0.5851, 0.4016], ["Si", 0.294, 0.6976, 0.6029], ["O", 0.9015, 0.602, 0.6338], ["O", 0.5382, 0.3707, 0.8781], ["Si", 0.1601, 0.895, 0.4307], ["O", 0.3906, 0.1953, 0.8027], ["N", 0.2222, 0.3054, 0.588], ["O", 0.6016, 0.1952, 0.8354], ["Si", 0.7863, 0.7745, 0.4788], ["O", 0.4029, 0.4076, 0.2896], ["O", 0.6405, 0.3985, 0.655], ["O", 0.4229, 0.6937, 0.3158], ["Si", 0.2502, 0.6517, 0.7821], ["N", 0.1298, 0.0023, 0.828], ["O", 0.2309, 0.3672, 0.8924], ["Ta", 0.1738, 0.3913, 0.5396], ["O", 0.9567, 0.7153, 0.2991], ["O", 0.2136, 0.6316, 0.3795], ["Ta", 0.5584, 0.1537, 0.7654], ["N", 0.7189, 0.6752, 0.8707], ["Ta", 0.1351, 0.1063, 0.5966], ["O", 0.8795, 0.5906, 0.7276], ["Si", 0.0808, 0.7437, 0.262], ["O", 0.923, 0.3952, 0.2953], ["O", 0.7821, 0.701, 0.4255], ["O", 0.523, 0.9627, 0.3407], ["O", 0.2275, 0.037, 0.5518], ["O", 0.7884, 0.2861, 0.4941], ["O", 0.856, 0.3142, 0.3951], ["O", 0.4424, 0.4949, 0.6629], ["O", 0.0515, 0.7717, 0.5682], ["N", 0.3854, 0.6756, 0.7455], ["O", 0.4339, 0.8026, 0.4447], ["N", 0.1178, 0.1796, 0.2829], ["Si", 0.4747, 0.2113, 0.8577], ["O", 0.0925, 0.8559, 0.2211], ["Si", 0.2491, 0.0132, 0.6987], ["Si", 0.3851, 0.9172, 0.4564], ["O", 0.2364, 0.0745, 0.6455], ["O", 0.5096, 0.0701, 0.4698], ["Ta", 0.8815, 0.7582, 0.5948], ["O", 0.7004, 0.0738, 0.6791], ["N", 0.3607, 0.059, 0.8893], ["O", 0.8636, 0.0603, 0.7476], ["O", 0.9172, 0.8435, 0.6634], ["O", 0.4102, 0.0858, 0.7166], ["O", 0.6105, 0.5325, 0.2256], ["N", 0.1627, 0.8376, 0.6994], ["O", 0.9299, 0.9185, 0.3453], ["O", 0.0238, 0.7732, 0.8812], ["Ta", 0.198, 0.8935, 0.854], ["Si", 0.7938, 0.4334, 0.6341], ["Si", 0.8316, 0.2963, 0.5505], ["O", 0.6047, 0.2469, 0.3836], ["O", 0.704, 0.287, 0.7373], ["Ta", 0.3407, 0.8014, 0.3427], ["Ta", 0.8642, 0.1825, 0.6447], ["O", 0.6376, 0.3728, 0.2945], ["O", 0.0943, 0.1955, 0.5039], ["Si", 0.5425, 0.6701, 0.3458], ["Si", 0.676, 0.9845, 0.3609], ["Si", 0.236, 0.3516, 0.2922], ["O", 0.2164, 0.4524, 0.4672], ["Ta", 0.4877, 0.6776, 0.6932], ["O", 0.9507, 0.9507, 0.5773], ["O", 0.2249, 0.5359, 0.8251], ["Si", 0.5989, 0.5211, 0.8453], ["N", 0.2252, 0.8584, 0.4835], ["Si", 0.701, 0.9917, 0.7301], ["N", 0.1566, 0.0744, 0.7344], ["H", 0.625, 0.4778, 0.2012], ["H", 0.1463, 0.8715, 0.1914], ["H", 0.9037, 0.3212, 0.1873], ["H", 0.0955, 0.1317, 0.2495], ["H", 0.9441, 0.089, 0.8663], ["H", 0.7872, 0.9726, 0.8884], ["H", 0.2049, 0.4217, 0.9133], ["H", 0.409, 0.0389, 0.9176]]}, "definitions": "The barrier for holes is the channel's valence edge less the insulator's, and that for electrons is the insulator's conduction edge less the channel's. By our own rule, the glass's valence edge passes over one filled level for every 20 anions, which in oxides usually puts it 0.2 to 0.7 eV under the highest, and with nitrogen can put it further. Its conduction edge passes over up to as many empty levels that are spread over fewer than ten atoms.", "run_times": ["r²SCAN and HSE06 on the channel in our DFT code, 2 runs (3 to 12 atoms): 22 to 28 s each on 16 vCPUs (AMD EPYC, Intel Xeon).", "melt, quench and vibrations of the glass with PET-MAD, 6 runs (105 atoms): 845 to 952 s each on 4 vCPUs (Intel Xeon).", "r²SCAN relaxation of the glass in our DFT code, 6 runs (105 atoms): 141 to 367 s each on 16 vCPUs (AMD EPYC, Intel Xeon).", "levels of the glass in our DFT code, once with HSE06 and twice with dielectric-dependent PBE0, 6 runs (105 atoms): 187 to 433 s each on 16 vCPUs (AMD EPYC, Intel Xeon).", "melt and quench of the film with PET-MAD, 16 runs (132 atoms): 909 to 2,405 s each on 4 vCPUs (AMD EPYC, Intel Xeon).", "relaxation of the sheet on the film with PET-MAD and D3, 16 runs (168 atoms): 237 to 1,228 s each on 4 vCPUs (AMD EPYC, Intel Xeon).", "r²SCAN+rVV10 relaxation of the stack in our DFT code, 16 runs (168 atoms): 63 to 163 s each on 16 vCPUs (AMD EPYC, Intel Xeon)."]}